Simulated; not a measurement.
{"formula": "Na6Si3OS8", "space_group": "P2_1/c", "property": "relaxed structure and ground state", "method": {"name": "vdW-DF3-opt2", "program": "VASP 6.6.1", "in_general": "The crystal is relaxed with density functional theory in VASP, a plane-wave PAW code, using vdW-DF3-opt2, a nonlocal van der Waals functional, with spin. DFT starts from a learned potential's guess (PET-MAD or PET-OMat) where that lies near the starting structure, and from the starting structure too where the guess goes far. A few collinear magnetic orders are tried wherever a moment survives, and the relaxation keeps the starting symmetry unless such an order lowers it. All this is at 0 K, for perfectly ordered crystals, without zero-point energy, spin–orbit coupling or a Hubbard U. VASP gives the energies, forces and stresses, and our own optimiser moves the atoms and the cell, with the stress corrected for the finite cutoff."}, "values": {"volume_Å3_per_atom": 21.5, "density_g_per_cm3": 2.12, "formation_energy_eV_per_atom": -1.247, "band_gap_eV": 3.36, "least_direct_gap_eV": 3.43, "magnetic_order": "none"}, "structure": {"cell": {"a": 6.758, "b": 14.287, "c": 17.356, "beta": 112.54}, "sites": [["Na", "4e", 0.0094, 0.0752, 0.0896], ["Na", "4e", 0.0688, 0.6499, 0.8596], ["Na", "4e", 0.1041, 0.1881, 0.328], ["Na", "4e", 0.2755, 0.0621, 0.5287], ["Na", "4e", 0.3453, 0.5045, 0.2918], ["Na", "4e", 0.457, 0.1704, 0.9869], ["Si", "4e", 0.1951, 0.6432, 0.6511], ["Si", "4e", 0.3059, 0.6436, 0.1237], ["Si", "4e", 0.4827, 0.2333, 0.1742], ["O", "4e", 0.1875, 0.7434, 0.129], ["S", "4e", 0.0843, 0.5386, 0.1221], ["S", "4e", 0.1012, 0.1137, 0.8416], ["S", "4e", 0.1998, 0.2468, 0.0687], ["S", "4e", 0.2448, 0.6779, 0.3407], ["S", "4e", 0.2903, 0.5583, 0.573], ["S", "4e", 0.4047, 0.1408, 0.2598], ["S", "4e", 0.4191, 0.637, 0.0277], ["S", "4e", 0.4456, 0.6258, 0.7767]], "relaxed_in": "vdW-DF3-opt2", "starting_structure": "a measured one from the Crystallography Open Database", "before_relaxation": {"space_group": "P2_1/c", "cell": {"a": 6.801, "b": 14.341, "c": 17.514, "beta": 112.29}, "sites": [["Na", "4e", 0.0116, 0.0765, 0.0881], ["Na", "4e", 0.0699, 0.6512, 0.8616], ["Na", "4e", 0.1075, 0.186, 0.327], ["Na", "4e", 0.2742, 0.0625, 0.5278], ["Na", "4e", 0.3455, 0.5009, 0.2918], ["Na", "4e", 0.4573, 0.1704, 0.9873], ["Si", "4e", 0.1939, 0.6462, 0.6509], ["Si", "4e", 0.3045, 0.6436, 0.1243], ["Si", "4e", 0.4916, 0.2331, 0.1772], ["O", "4e", 0.186, 0.7423, 0.1277], ["S", "4e", 0.0889, 0.539, 0.1229], ["S", "4e", 0.0972, 0.1156, 0.8424], ["S", "4e", 0.2138, 0.2475, 0.0738], ["S", "4e", 0.2456, 0.6774, 0.3407], ["S", "4e", 0.2883, 0.5613, 0.5746], ["S", "4e", 0.4139, 0.1415, 0.2609], ["S", "4e", 0.4199, 0.6358, 0.0308], ["S", "4e", 0.4365, 0.6293, 0.7738]]}}, "measured": ["The calculation began from the structure of COD 7044187 (Wu et al., Dalton Trans., 2017, doi:10.1039/C7DT03125D)."], "notes_on_the_results": {"notes": ["Relaxed Na₆Si₃OS₈: space group P2_1/c, 72 atoms in the primitive cell, 21.50 Å³ per atom, 2.12 g/cm³", "Neighbours: Na1 and Na4 have 6 S at 2.78 to 3.30 Å [NaS₆ octahedron, uneven bonds, angles 65 to 103°]. Na2 has 6 S at 2.81 to 3.39 Å [1 more S at 3.91 Å]. Na3 has 1 O at 2.49 Å, 5 S at 2.79 to 3.32 Å and 2 Si at 3.25 Å. Na5 has 6 S at 2.72 to 2.93 Å [NaS₆ octahedron, angles 74 to 105°]. Na6 has 5 S at 2.81 to 2.92 Å [distorted NaS₅ square pyramid]. Si1 and Si2 have 1 O at 1.66 Å and 3 S at 2.08 to 2.21 Å [SiOS₃ tetrahedron, angles 104 to 117°]. Si3 has 4 S at 2.09 to 2.20 Å [SiS₄ tetrahedron, angles 104 to 118°]. O has 2 Si at 1.66 Å (152° apart) and 1 Na at 2.49 Å. S1, S2 and S4 have 1 Si at 2.10 to 2.11 Å and 5 Na at 2.72 to 3.27 Å. S3 and S5 have 1 Si at 2.09 to 2.10 Å and 4 Na at 2.78 to 2.96 Å. S6 has 2 Si at 2.20 and 2.21 Å (104° apart) and 3 Na (1 at 2.80, 1 at 2.93 and 1 at 3.27 Å). S7 has 1 Si at 2.08 Å and 5 Na at 2.81 to 3.32 Å. S8 has 2 Si at 2.17 and 2.20 Å (105° apart) and 3 Na (1 at 2.86, 1 at 3.30 and 1 at 3.39 Å). The shortest Si–Si distance is 3.22 Å and Na–Na 3.51 Å.", "Formation energy: −1.247 eV per atom, from bcc Na (space group Im-3m), Si (space group Fd-3m), O₂ molecules and orthorhombic S₈ (space group Fddd).", "Magnetism: no moments survive from a start with parallel spins.", "Band gap (vdW-DF3-opt2): 3.36 eV, indirect, from the zone-boundary point k = (0.5, 0, 0) to Γ. The least direct gap is 3.43 eV, at Γ. Here k is in the reciprocal axes of the conventional cell."]}, "run_times": {"this_calculation": ["The learned potential PET-MAD, first guess at the structure, which DFT may not use (72 atoms): 26 s on 4 vCPUs (AMD EPYC).", "VASP, vdW-DF3-opt2 single point, 2 runs (72 atoms): 5.9 min (4 k-points, spin-polarised, light settings) and 11 min (16 k-points) on 32 vCPUs.", "The learned potential PET-OMat, finite-difference Hessian to precondition DFT's relaxation (72 atoms): 30 s on 4 vCPUs (AMD EPYC).", "VASP, vdW-DF3-opt2 relaxation (72 atoms, 4 k-points, 3 steps): 14 min on 32 vCPUs (AMD EPYC).", "VASP, vdW-DF3-opt2 single point with band energies (72 atoms, 8 k-points, bands at 67 k-points): 45 min on 32 vCPUs (AMD EPYC).", "Together these used 41 vCPU-hours."]}}